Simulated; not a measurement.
{"formula": "MoP", "space_group": "I4_1md", "property": "electron–phonon coupling and superconductivity", "method": {"name": "Harmonic phonons and their coupling to the electrons by linear response in r²SCAN, without spin–orbit coupling, and then the isotropic Eliashberg equations, with an assumed μ* of 0.13, the conventional value (arXiv:cond-mat/9604124), which we take at the phonons' root mean square energy", "program": "dft", "known_error": "In our tests on 39 superconductors it gave 0.3 to 5.5 times the measured transition temperature, and typically 1.3 times, on 20 its λ was typically 1.5 times the value inferred from experiment, and a few metals that hardly superconduct, or don't, got transitions of up to 12 K."}, "notes": ["The mesh of phonons stands for a supercell 11 Å wide. The electrons' smearing of 0.4 eV, with which the phonons were calculated, can hide a weak charge-density wave. For the sums over the Fermi surface, the phonons and their coupling were interpolated onto a much denser mesh.", "Our own script gets the gap at 0 K, which is Δ and not 2Δ, from the isotropic transition by Mitrović's fit, the coherence length from that gap, and the penetration depth from λ and the plasma energy, as means over directions for a crystal without defects."], "caution": "Some of these results are doubtful; see the notes after them.", "structure": {"cell": {"a": 3.211, "c": 11.209}, "sites": [["Mo", "4a", 0, 0, 0], ["P", "4a", 0, 0, 0.4178]], "relaxed_in": "r²SCAN", "starting_structure": "a calculated one from the Alexandria database"}, "values": {"electron_phonon_coupling_lambda": 0.56, "lambda_by_the_element_that_moves": {"Mo": 0.37, "P": 0.19}, "three_lowest_branches_share_of_lambda_percent": 43, "most_strongly_coupled_share_of_the_zone_that_gives_half_of_lambda_percent": 42, "superconducting_temperature_K": 3.3, "superconducting_temperature_at_other_mu_star_K": {"0.10": 5.1, "0.16": 1.9}, "superconducting_temperature_anisotropic_K": 4.8, "superconducting_temperature_by_mcmillans_formula_K": 3.7, "superconducting_temperature_by_allen_and_dynes_formula_K": 3.8, "superconducting_gap_meV": 0.51, "gap_spread_percent": 100, "london_penetration_depth_nm": 54, "coherence_length_nm": 110, "sommerfeld_coefficient_with_phonon_enhancement_mJ_per_K2_per_mol_of_formula_units": 4.7, "states_of_both_spins_at_fermi_level_per_eV_per_atom": 0.64, "plasma_energy_eV": 4.6, "root_mean_square_fermi_speed_1e6_m_per_s": 0.43, "coupling_weighted_logarithmic_mean_phonon_energy_meV": 26, "coupling_weighted_root_mean_square_phonon_energy_meV": 30, "lambda_times_mean_square_phonon_energy_meV2": 520, "phonon_energy_below_which_half_of_lambda_lies_meV": 24, "highest_phonon_energy_meV": 54}, "measured": ["Measured on MoP (P-6m2): Sommerfeld coefficient 1.19 mJ/(K² mol of atoms) (from the heat capacity, on a single crystal)."], "ground_state": {"method": "r²SCAN", "program": "dft", "energy_above_hull_meV_per_atom": 46, "magnetic_order": "none"}, "notes_on_the_results": {"notes": ["The density of states is averaged over much less than 0.1 eV, and a mean over that range differs from it.", "The anisotropic transition temperature is from equations that let the gap vary over the Fermi surface, and follow the density of states away from the Fermi level. At a quarter of that temperature, the middle 90% of the states at the Fermi level have gaps of 0.24 to 0.91 meV, a spread of 102% of their mean.", "With an eighth of the points on the mesh for the Fermi surface, λ comes out within 1%, and the transition within 0.1 K. The full mesh's density of states is within 3% of the converged one. The phonons' own mesh wasn't refined. The phonons were calculated directly at none of the wavevectors that would double the primitive cell, so an instability there could be missed.", "The remaining notes are on the crystal's structure and ground state.", "The crystal lies 46 meV per atom above another structure of this formula, a measured one (COD 1539074) in space group P-6m2."]}, "run_times": {"this_property": ["r²SCAN single point (4 atoms, 147 k-points): 4 s on 4 vCPUs (Intel Xeon).", "r²SCAN relaxation (4 atoms, 800 k-points, 3 steps): 14 s on 4 vCPUs (Intel Xeon).", "r²SCAN relaxation (4 atoms, 3,888 k-points, 3 steps): 5 s on 16 vCPUs (AMD EPYC).", "r²SCAN DFPT electron–phonon coupling with its ground state, Boltzmann resistivity and Eliashberg equations (4 atoms, 675 k-points, 25-point q-mesh, 12,800-point fine k- and q-mesh): 68 min on 16 vCPUs (Intel Xeon).", "Together these used 18 vCPU-hours."]}}